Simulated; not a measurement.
{"material": "amorphous Zr₀.₈Al₀.₂O₁.₃₈N₀.₃₅ on GaN", "family": "amorphous insulators on GaN and silicon carbide", "design": {"channel": "GaN", "host": "Zr", "guest": "Al", "share": 0.2, "nitrogen": 0.2}, "what": "one periodic stack of amorphous Zr₀.₈Al₀.₂O₁.₃₈N₀.₃₅ and GaN(0001), with two interfaces", "formula": "Al8Ga120Zr33H18N136O63", "method": "Quenched from the melt with the learned potential PET-MAD, and partly relaxed in r²SCAN with the channel's inner planes held. The barriers use this stack's line-up, HSE06 edges for the channel, and dielectric-dependent PBE0 edges for the vibrating glass. The channel is two mirrored halves, whose backs are capped with hydrogen and face each other across a gap.", "check_against_measurements": {"summary": "Barriers for holes were compared with 18 photoemission values from three groups, mostly of simple oxides on GaN. A change of insulator within one group's values was 0.63 eV off, against 1.03 eV for predicting no change, but among the metal oxides alone it was hardly better than predicting no change. Barriers for electrons failed the same check (1.6 eV off, no better than no change), and oxynitrides, the interface's own dipole and the other properties are unchecked.", "properties": {"barrier for holes": {"bar": "missed, with an error in a change of 0.63 eV, where 0.5 was allowed and predicting no change gives 1.03", "least_change_taken_as_resolved": "0.65 eV"}}, "failed": {"barrier for electrons": "an error in a change of 1.63 eV, against a bar of 0.50 and 1.60 for predicting no change"}}, "known_limit": "Against 12 measured cases on GaN and SiC, ten of this method's conduction edges were within about 0.8 eV, as often high as low. MgO's was about 3 eV too low, and that of an oxide of Al and Ti 1.5 eV too high. So a change in the barrier for electrons between insulators was no better than predicting none.", "caveats": ["By our own rule, a cell is partly crystallised if its cations' strongest Bragg peak is over half a perfect crystal's. Glassy ones have 0.15 to 0.4 of it, and some lie between.", "The hybrid's gaps of these glasses can miss those of real films by about 2 eV either way. Silica's is 9.9 eV against a measured 8.9 (Afanas'ev and Stesmans, 2000), and MgO's barriers on GaN are 2.3 eV for holes and 0.1 for electrons, against a measured 1.2 and 2.8 (Supardan and colleagues, 2019)."], "against_photoemission": "This very pair wasn't compared. In the check's ZrO₂ on GaN, the insulator's conduction edge over the channel's valence edge is 0.32 eV below one group's measured value, and the barrier for holes is 0.75 eV above one group's measured value. Nitrogen moves the valence edge, and this design may miss by another amount.", "quench_ps": 13.8, "partly_crystallised": false, "strongest_bragg_peak_of_the_cations": 0.332, "barriers_ev": {"electrons": 0.815, "holes": 0.446}, "r2scan_gap_at_one_k_point_ev": 2.43, "largest_force_left_ev_angstrom": 0.079, "structure_from_learned_potential": {"lattice_angstrom": [[9.567, 5.524, 0.0], [-9.567, 5.524, 0.0], [0.0, 0.0, 44.782]], "sites_fractional": [["Ga", 0.0112, 0.5038, 0.6283], ["Ga", 0.1709, 0.8331, 0.626], ["Ga", 0.0038, 0.0007, 0.6245], ["Ga", 0.1719, 0.3336, 0.6242], ["Ga", 0.3404, 0.6666, 0.6261], ["Ga", 0.3351, 0.167, 0.627], ["Ga", 0.5051, 0.4989, 0.6263], ["Ga", 0.6725, 0.8364, 0.6264], ["Ga", 0.499, 0.0032, 0.6237], ["Ga", 0.6745, 0.3383, 0.6278], ["Ga", 0.8411, 0.6759, 0.6327], ["Ga", 0.8399, 0.1687, 0.6264], ["N", 0.1728, 0.6678, 0.6122], ["N", 0.3328, 0.0003, 0.6111], ["N", 0.1708, 0.167, 0.6111], ["N", 0.34, 0.4987, 0.611], ["N", 0.5057, 0.8369, 0.6122], ["N", 0.5058, 0.3327, 0.6129], ["N", 0.673, 0.6683, 0.6143], ["N", 0.8364, 0.0017, 0.6113], ["N", 0.6719, 0.1709, 0.6126], ["N", 0.8425, 0.5087, 0.6151], ["N", 0.0022, 0.8316, 0.6129], ["N", 0.0049, 0.3361, 0.6122], ["Ga", 0.1671, 0.6664, 0.5687], ["Ga", 0.3325, 0.9999, 0.568], ["Ga", 0.1674, 0.1666, 0.568], ["Ga", 0.3344, 0.4999, 0.5681], ["Ga", 0.5008, 0.8334, 0.5685], ["Ga", 0.5008, 0.3329, 0.569], ["Ga", 0.6684, 0.6669, 0.5695], ["Ga", 0.8335, 0.0003, 0.5682], ["Ga", 0.6679, 0.1681, 0.5687], ["Ga", 0.8352, 0.5024, 0.5702], ["Ga", 0.9994, 0.8318, 0.5691], ["Ga", 0.0005, 0.3341, 0.5685], ["N", 0.0, 0.5, 0.5543], ["N", 0.1667, 0.8333, 0.5543], ["N", 0.0, 0.0, 0.5543], ["N", 0.1667, 0.3333, 0.5543], ["N", 0.3333, 0.6667, 0.5543], ["N", 0.3333, 0.1667, 0.5543], ["N", 0.5, 0.5, 0.5543], ["N", 0.6667, 0.8333, 0.5543], ["N", 0.5, 0.0, 0.5543], ["N", 0.6667, 0.3333, 0.5543], ["N", 0.8333, 0.6667, 0.5543], ["N", 0.8333, 0.1667, 0.5543], ["Ga", 0.0, 0.5, 0.5105], ["Ga", 0.1667, 0.8333, 0.5105], ["Ga", 0.0, 0.0, 0.5105], ["Ga", 0.1667, 0.3333, 0.5105], ["Ga", 0.3333, 0.6667, 0.5105], ["Ga", 0.3333, 0.1667, 0.5105], ["Ga", 0.5, 0.5, 0.5105], ["Ga", 0.6667, 0.8333, 0.5105], ["Ga", 0.5, 0.0, 0.5105], ["Ga", 0.6667, 0.3333, 0.5105], ["Ga", 0.8333, 0.6667, 0.5105], ["Ga", 0.8333, 0.1667, 0.5105], ["N", 0.1667, 0.6667, 0.4963], ["N", 0.3333, 1.0, 0.4963], ["N", 0.1667, 0.1667, 0.4963], ["N", 0.3333, 0.5, 0.4963], ["N", 0.5, 0.8333, 0.4963], ["N", 0.5, 0.3333, 0.4963], ["N", 0.6667, 0.6667, 0.4963], ["N", 0.8333, 1.0, 0.4963], ["N", 0.6667, 0.1667, 0.4963], ["N", 0.8333, 0.5, 0.4963], ["N", 0.0, 0.8333, 0.4963], ["N", 1.0, 0.3333, 0.4963], ["Ga", 0.1667, 0.6667, 0.4526], ["Ga", 0.3333, 1.0, 0.4526], ["Ga", 0.1667, 0.1667, 0.4526], ["Ga", 0.3333, 0.5, 0.4526], ["Ga", 0.5, 0.8333, 0.4526], ["Ga", 0.5, 0.3333, 0.4526], ["Ga", 0.6667, 0.6667, 0.4526], ["Ga", 0.8333, 1.0, 0.4526], ["Ga", 0.6667, 0.1667, 0.4526], ["Ga", 0.8333, 0.5, 0.4526], ["Ga", 0.0, 0.8333, 0.4526], ["Ga", 1.0, 0.3333, 0.4526], ["N", 0.0, 0.5, 0.4383], ["N", 0.1667, 0.8333, 0.4383], ["N", 0.0, 0.0, 0.4383], ["N", 0.1667, 0.3333, 0.4383], ["N", 0.3333, 0.6667, 0.4383], ["N", 0.3333, 0.1667, 0.4383], ["N", 0.5, 0.5, 0.4383], ["N", 0.6667, 0.8333, 0.4383], ["N", 0.5, 0.0, 0.4383], ["N", 0.6667, 0.3333, 0.4383], ["N", 0.8333, 0.6667, 0.4383], ["N", 0.8333, 0.1667, 0.4383], ["Ga", 0.0, 0.5, 0.3946], ["Ga", 0.1667, 0.8333, 0.3946], ["Ga", 0.0, 0.0, 0.3946], ["Ga", 0.1667, 0.3333, 0.3946], ["Ga", 0.3333, 0.6667, 0.3946], ["Ga", 0.3333, 0.1667, 0.3946], ["Ga", 0.5, 0.5, 0.3946], ["Ga", 0.6667, 0.8333, 0.3946], ["Ga", 0.5, 0.0, 0.3946], ["Ga", 0.6667, 0.3333, 0.3946], ["Ga", 0.8333, 0.6667, 0.3946], ["Ga", 0.8333, 0.1667, 0.3946], ["N", 0.1667, 0.6667, 0.3803], ["N", 0.3333, 1.0, 0.3803], ["N", 0.1667, 0.1667, 0.3803], ["N", 0.3333, 0.5, 0.3803], ["N", 0.5, 0.8333, 0.3803], ["N", 0.5, 0.3333, 0.3803], ["N", 0.6667, 0.6667, 0.3803], ["N", 0.8333, 1.0, 0.3803], ["N", 0.6667, 0.1667, 0.3803], ["N", 0.8333, 0.5, 0.3803], ["N", 0.0, 0.8333, 0.3803], ["N", 1.0, 0.3333, 0.3803], ["H", 0.3333, 1.0, 0.3575], ["H", 0.1667, 0.1667, 0.3575], ["H", 0.3333, 0.5, 0.3575], ["H", 0.5, 0.8333, 0.3575], ["H", 0.6667, 0.6667, 0.3575], ["H", 0.6667, 0.1667, 0.3575], ["H", 0.8333, 0.5, 0.3575], ["H", 0.0, 0.8333, 0.3575], ["H", 1.0, 0.3333, 0.3575], ["Ga", 0.9951, 0.5011, 0.0008], ["Ga", 0.1653, 0.8318, 0.0015], ["Ga", 0.99, 0.9965, 0.0], ["Ga", 0.1593, 0.3319, 0.9972], ["Ga", 0.3288, 0.6665, 0.9991], ["Ga", 0.3256, 0.1634, 0.9993], ["Ga", 0.4944, 0.4959, 0.9998], ["Ga", 0.6586, 0.8298, 0.9991], ["Ga", 0.4982, 0.003, 0.002], ["Ga", 0.6667, 0.3337, 0.9984], ["Ga", 0.8236, 0.6637, 0.9992], ["Ga", 0.8263, 0.1644, 0.0023], ["N", 0.1638, 0.6652, 0.0149], ["N", 0.3302, 0.0016, 0.0149], ["N", 0.1601, 0.1664, 0.0137], ["N", 0.3273, 0.4981, 0.0128], ["N", 0.4936, 0.8325, 0.0141], ["N", 0.4969, 0.3295, 0.0128], ["N", 0.6591, 0.6636, 0.0145], ["N", 0.8238, 0.9954, 0.0149], ["N", 0.663, 0.1691, 0.0153], ["N", 0.8284, 0.5003, 0.0142], ["N", 0.9942, 0.8293, 0.0135], ["N", 0.9961, 0.3331, 0.014], ["Ga", 0.1668, 0.6665, 0.0582], ["Ga", 0.3331, 0.0008, 0.0583], ["Ga", 0.166, 0.1671, 0.0574], ["Ga", 0.3323, 0.4996, 0.0572], ["Ga", 0.4994, 0.8328, 0.0578], ["Ga", 0.5, 0.3326, 0.0572], ["Ga", 0.6659, 0.6664, 0.0578], ["Ga", 0.832, 0.9988, 0.0582], ["Ga", 0.6664, 0.1676, 0.0585], ["Ga", 0.8325, 0.5, 0.0578], ["Ga", 0.9989, 0.8325, 0.0576], ["Ga", 0.0005, 0.3336, 0.0578], ["N", 0.0, 0.5, 0.0723], ["N", 0.1667, 0.8333, 0.0723], ["N", 0.0, 0.0, 0.0723], ["N", 0.1667, 0.3333, 0.0723], ["N", 0.3333, 0.6667, 0.0723], ["N", 0.3333, 0.1667, 0.0723], ["N", 0.5, 0.5, 0.0723], ["N", 0.6667, 0.8333, 0.0723], ["N", 0.5, 0.0, 0.0723], ["N", 0.6667, 0.3333, 0.0723], ["N", 0.8333, 0.6667, 0.0723], ["N", 0.8333, 0.1667, 0.0723], ["Ga", 0.0, 0.5, 0.116], ["Ga", 0.1667, 0.8333, 0.116], ["Ga", 0.0, 0.0, 0.116], ["Ga", 0.1667, 0.3333, 0.116], ["Ga", 0.3333, 0.6667, 0.116], ["Ga", 0.3333, 0.1667, 0.116], ["Ga", 0.5, 0.5, 0.116], ["Ga", 0.6667, 0.8333, 0.116], ["Ga", 0.5, 0.0, 0.116], ["Ga", 0.6667, 0.3333, 0.116], ["Ga", 0.8333, 0.6667, 0.116], ["Ga", 0.8333, 0.1667, 0.116], ["N", 0.1667, 0.6667, 0.1303], ["N", 0.3333, 1.0, 0.1303], ["N", 0.1667, 0.1667, 0.1303], ["N", 0.3333, 0.5, 0.1303], ["N", 0.5, 0.8333, 0.1303], ["N", 0.5, 0.3333, 0.1303], ["N", 0.6667, 0.6667, 0.1303], ["N", 0.8333, 1.0, 0.1303], ["N", 0.6667, 0.1667, 0.1303], ["N", 0.8333, 0.5, 0.1303], ["N", 0.0, 0.8333, 0.1303], ["N", 1.0, 0.3333, 0.1303], ["Ga", 0.1667, 0.6667, 0.174], ["Ga", 0.3333, 1.0, 0.174], ["Ga", 0.1667, 0.1667, 0.174], ["Ga", 0.3333, 0.5, 0.174], ["Ga", 0.5, 0.8333, 0.174], ["Ga", 0.5, 0.3333, 0.174], ["Ga", 0.6667, 0.6667, 0.174], ["Ga", 0.8333, 1.0, 0.174], ["Ga", 0.6667, 0.1667, 0.174], ["Ga", 0.8333, 0.5, 0.174], ["Ga", 0.0, 0.8333, 0.174], ["Ga", 1.0, 0.3333, 0.174], ["N", 0.0, 0.5, 0.1883], ["N", 0.1667, 0.8333, 0.1883], ["N", 0.0, 0.0, 0.1883], ["N", 0.1667, 0.3333, 0.1883], ["N", 0.3333, 0.6667, 0.1883], ["N", 0.3333, 0.1667, 0.1883], ["N", 0.5, 0.5, 0.1883], ["N", 0.6667, 0.8333, 0.1883], ["N", 0.5, 0.0, 0.1883], ["N", 0.6667, 0.3333, 0.1883], ["N", 0.8333, 0.6667, 0.1883], ["N", 0.8333, 0.1667, 0.1883], ["Ga", 0.0, 0.5, 0.232], ["Ga", 0.1667, 0.8333, 0.232], ["Ga", 0.0, 0.0, 0.232], ["Ga", 0.1667, 0.3333, 0.232], ["Ga", 0.3333, 0.6667, 0.232], ["Ga", 0.3333, 0.1667, 0.232], ["Ga", 0.5, 0.5, 0.232], ["Ga", 0.6667, 0.8333, 0.232], ["Ga", 0.5, 0.0, 0.232], ["Ga", 0.6667, 0.3333, 0.232], ["Ga", 0.8333, 0.6667, 0.232], ["Ga", 0.8333, 0.1667, 0.232], ["N", 0.1667, 0.6667, 0.2463], ["N", 0.3333, 1.0, 0.2463], ["N", 0.1667, 0.1667, 0.2463], ["N", 0.3333, 0.5, 0.2463], ["N", 0.5, 0.8333, 0.2463], ["N", 0.5, 0.3333, 0.2463], ["N", 0.6667, 0.6667, 0.2463], ["N", 0.8333, 1.0, 0.2463], ["N", 0.6667, 0.1667, 0.2463], ["N", 0.8333, 0.5, 0.2463], ["N", 0.0, 0.8333, 0.2463], ["N", 1.0, 0.3333, 0.2463], ["H", 0.3333, 1.0, 0.2691], ["H", 0.1667, 0.1667, 0.2691], ["H", 0.3333, 0.5, 0.2691], ["H", 0.5, 0.8333, 0.2691], ["H", 0.6667, 0.6667, 0.2691], ["H", 0.6667, 0.1667, 0.2691], ["H", 0.8333, 0.5, 0.2691], ["H", 0.0, 0.8333, 0.2691], ["H", 1.0, 0.3333, 0.2691], ["N", 0.3412, 0.6357, 0.6665], ["Zr", 0.6658, 0.5048, 0.698], ["O", 0.2635, 0.6827, 0.8997], ["O", 0.1966, 0.8557, 0.9605], ["O", 0.4269, 0.9601, 0.8135], ["O", 0.5479, 0.1716, 0.851], ["O", 0.7177, 0.5788, 0.9007], ["O", 0.0644, 0.6683, 0.7156], ["N", 0.7965, 0.45, 0.7275], ["O", 0.7018, 0.1682, 0.7187], ["O", 0.1499, 0.1869, 0.7277], ["N", 0.5227, 0.9977, 0.9014], ["O", 0.2593, 0.9304, 0.9073], ["Zr", 0.1564, 0.1987, 0.8669], ["O", 0.2775, 0.1415, 0.8366], ["Zr", 0.1004, 0.7169, 0.882], ["O", 0.7808, 0.7961, 0.8329], ["O", 0.1726, 0.8253, 0.6679], ["Zr", 0.6169, 0.2709, 0.7473], ["O", 0.891, 0.976, 0.7201], ["O", 0.4766, 0.4722, 0.9578], ["Zr", 0.3715, 0.0682, 0.8738], ["O", 0.9966, 0.5199, 0.9596], ["O", 0.5101, 0.0169, 0.9602], ["Zr", 0.327, 0.0135, 0.6952], ["Zr", 0.8469, 0.7701, 0.8757], ["Zr", 0.0517, 0.9953, 0.7525], ["O", 0.3638, 0.8433, 0.716], ["O", 0.0291, 0.4962, 0.6706], ["N", 0.9863, 0.7785, 0.9083], ["O", 0.1284, 0.9355, 0.7161], ["Zr", 0.5117, 0.8308, 0.8119], ["Al", 0.6682, 0.3461, 0.8622], ["O", 0.5837, 0.4318, 0.8474], ["Al", 0.7745, 0.8165, 0.697], ["O", 0.7154, 0.8209, 0.8991], ["O", 0.5489, 0.2664, 0.7909], ["Zr", 0.3911, 0.2947, 0.8047], ["O", 0.9994, 0.0024, 0.6653], ["Zr", 0.2316, 0.6425, 0.6999], ["N", 0.8296, 0.1493, 0.9008], ["Zr", 0.9012, 0.02, 0.8203], ["O", 0.1163, 0.1245, 0.9107], ["Zr", 0.141, 0.5118, 0.9313], ["O", 0.9906, 0.9918, 0.8598], ["O", 0.4886, 0.0103, 0.6657], ["Zr", 0.7959, 0.7235, 0.7921], ["Zr", 0.6481, 0.9412, 0.8771], ["N", 0.1454, 0.3346, 0.9529], ["Zr", 0.8619, 0.3509, 0.6944], ["O", 0.1466, 0.381, 0.8905], ["Zr", 0.3021, 0.5837, 0.8592], ["O", 0.7035, 0.3675, 0.6698], ["O", 0.6196, 0.7879, 0.9593], ["Zr", 0.2245, 0.9404, 0.8071], ["O", 0.9272, 0.6608, 0.8535], ["O", 0.688, 0.8602, 0.6685], ["O", 0.4483, 0.1212, 0.7284], ["O", 0.9893, 0.1436, 0.7755], ["Al", 0.3405, 0.4772, 0.6807], ["O", 0.3071, 0.6731, 0.9568], ["O", 0.9678, 0.275, 0.7232], ["O", 0.3281, 0.1472, 0.6674], ["Zr", 0.4811, 0.5651, 0.7492], ["Zr", 0.3673, 0.8636, 0.9335], ["N", 0.4928, 0.763, 0.8563], ["Al", 0.9295, 0.5322, 0.8301], ["O", 0.7785, 0.2454, 0.7752], ["O", 0.3005, 0.1582, 0.9574], ["O", 0.1876, 0.3247, 0.6663], ["O", 0.535, 0.4052, 0.7328], ["O", 0.2115, 0.8867, 0.8516], ["Zr", 0.6746, 0.1625, 0.9293], ["N", 0.8099, 0.35, 0.8398], ["O", 0.4973, 0.4807, 0.6689], ["Zr", 0.1426, 0.3452, 0.7511], ["O", 0.7042, 0.3264, 0.9002], ["Zr", 0.9647, 0.1453, 0.9361], ["O", 0.7723, 0.9019, 0.781], ["O", 0.6398, 0.9148, 0.7243], ["N", 0.846, 0.7037, 0.6782], ["O", 0.3183, 0.3894, 0.7769], ["Zr", 0.6511, 0.015, 0.6857], ["Al", 0.0295, 0.7808, 0.6929], ["Zr", 0.0279, 0.1579, 0.69], ["O", 0.0192, 0.9209, 0.7986], ["N", 0.3701, 0.2483, 0.8912], ["Al", 0.4856, 0.8716, 0.7445], ["O", 0.8125, 0.1568, 0.9609], ["Al", 0.462, 0.425, 0.8729], ["O", 0.7792, 0.6331, 0.9581], ["Zr", 0.9612, 0.5973, 0.7543], ["O", 0.9149, 0.759, 0.7522], ["N", 0.71, 0.0204, 0.832], ["Zr", 0.6523, 0.159, 0.8124], ["Zr", 0.1054, 0.9476, 0.9356], ["O", 0.5987, 0.5806, 0.7852], ["O", 0.1708, 0.7676, 0.7815], ["O", 0.2628, 0.1058, 0.7795], ["Zr", 0.6207, 0.6506, 0.9321], ["O", 0.6956, 0.3355, 0.9567], ["N", 0.8445, 0.1703, 0.6693], ["Zr", 0.9398, 0.3301, 0.873], ["O", 0.3298, 0.409, 0.8461], ["O", 0.4437, 0.5246, 0.9023], ["Al", 0.2447, 0.6551, 0.7815], ["O", 0.3053, 0.6489, 0.817], ["Zr", 0.8268, 0.5103, 0.9289], ["Zr", 0.3186, 0.3151, 0.9321], ["O", 0.5887, 0.0019, 0.7722], ["N", 0.9834, 0.5028, 0.903], ["O", 0.0159, 0.2247, 0.8414], ["N", 0.9683, 0.9865, 0.9583], ["N", 0.29, 0.4947, 0.7201], ["O", 0.8787, 0.5814, 0.7967], ["N", 0.4235, 0.7149, 0.7667], ["Zr", 0.791, 0.0809, 0.7529], ["O", 0.0881, 0.5519, 0.8481], ["O", 0.1002, 0.5095, 0.7645], ["O", 0.6431, 0.6697, 0.7181]]}, "structure_after_r2scan": {"lattice_angstrom": [[9.567, 5.524, 0.0], [-9.567, 5.524, 0.0], [0.0, 0.0, 44.782]], "sites_fractional": [["Ga", 0.0106, 0.502, 0.6285], ["Ga", 0.1704, 0.831, 0.626], ["Ga", 0.0038, 0.9998, 0.6243], ["Ga", 0.1717, 0.3318, 0.6247], ["Ga", 0.3392, 0.6646, 0.6272], ["Ga", 0.3348, 0.1651, 0.6268], ["Ga", 0.5051, 0.4974, 0.6266], ["Ga", 0.6723, 0.8349, 0.6265], ["Ga", 0.4986, 0.0013, 0.624], ["Ga", 0.6745, 0.337, 0.6281], ["Ga", 0.8405, 0.6742, 0.6325], ["Ga", 0.8398, 0.1671, 0.6267], ["N", 0.1727, 0.6658, 0.6123], ["N", 0.3327, 0.9985, 0.6111], ["N", 0.1711, 0.1663, 0.611], ["N", 0.3399, 0.4976, 0.6115], ["N", 0.5049, 0.8348, 0.6126], ["N", 0.5059, 0.3316, 0.613], ["N", 0.6726, 0.6669, 0.6143], ["N", 0.8359, 0.0, 0.6112], ["N", 0.6713, 0.1695, 0.6128], ["N", 0.8423, 0.507, 0.615], ["N", 0.0023, 0.8305, 0.6128], ["N", 0.0052, 0.3347, 0.6123], ["Ga", 0.1672, 0.6661, 0.5689], ["Ga", 0.3326, 0.9998, 0.5681], ["Ga", 0.1675, 0.1668, 0.5681], ["Ga", 0.3343, 0.4998, 0.5684], ["Ga", 0.5005, 0.833, 0.5688], ["Ga", 0.5008, 0.3329, 0.5691], ["Ga", 0.6684, 0.6668, 0.5696], ["Ga", 0.8333, 0.0002, 0.5682], ["Ga", 0.6678, 0.1679, 0.5689], ["Ga", 0.8352, 0.5022, 0.5703], ["Ga", 0.9994, 0.8317, 0.5691], ["Ga", 0.0005, 0.3339, 0.5687], ["N", 0.0, 0.5, 0.5543], ["N", 0.1667, 0.8333, 0.5543], ["N", 0.0, 0.0, 0.5543], ["N", 0.1667, 0.3333, 0.5543], ["N", 0.3333, 0.6667, 0.5543], ["N", 0.3333, 0.1667, 0.5543], ["N", 0.5, 0.5, 0.5543], ["N", 0.6667, 0.8333, 0.5543], ["N", 0.5, 0.0, 0.5543], ["N", 0.6667, 0.3333, 0.5543], ["N", 0.8333, 0.6667, 0.5543], ["N", 0.8333, 0.1667, 0.5543], ["Ga", 0.0, 0.5, 0.5105], ["Ga", 0.1667, 0.8333, 0.5105], ["Ga", 0.0, 0.0, 0.5105], ["Ga", 0.1667, 0.3333, 0.5105], ["Ga", 0.3333, 0.6667, 0.5105], ["Ga", 0.3333, 0.1667, 0.5105], ["Ga", 0.5, 0.5, 0.5105], ["Ga", 0.6667, 0.8333, 0.5105], ["Ga", 0.5, 0.0, 0.5105], ["Ga", 0.6667, 0.3333, 0.5105], ["Ga", 0.8333, 0.6667, 0.5105], ["Ga", 0.8333, 0.1667, 0.5105], ["N", 0.1667, 0.6667, 0.4963], ["N", 0.3333, 1.0, 0.4963], ["N", 0.1667, 0.1667, 0.4963], ["N", 0.3333, 0.5, 0.4963], ["N", 0.5, 0.8333, 0.4963], ["N", 0.5, 0.3333, 0.4963], ["N", 0.6667, 0.6667, 0.4963], ["N", 0.8333, 1.0, 0.4963], ["N", 0.6667, 0.1667, 0.4963], ["N", 0.8333, 0.5, 0.4963], ["N", 0.0, 0.8333, 0.4963], ["N", 1.0, 0.3333, 0.4963], ["Ga", 0.1667, 0.6667, 0.4526], ["Ga", 0.3333, 1.0, 0.4526], ["Ga", 0.1667, 0.1667, 0.4526], ["Ga", 0.3333, 0.5, 0.4526], ["Ga", 0.5, 0.8333, 0.4526], ["Ga", 0.5, 0.3333, 0.4526], ["Ga", 0.6667, 0.6667, 0.4526], ["Ga", 0.8333, 1.0, 0.4526], ["Ga", 0.6667, 0.1667, 0.4526], ["Ga", 0.8333, 0.5, 0.4526], ["Ga", 0.0, 0.8333, 0.4526], ["Ga", 1.0, 0.3333, 0.4526], ["N", 0.0, 0.5, 0.4383], ["N", 0.1667, 0.8333, 0.4383], ["N", 0.0, 0.0, 0.4383], ["N", 0.1667, 0.3333, 0.4383], ["N", 0.3333, 0.6667, 0.4383], ["N", 0.3333, 0.1667, 0.4383], ["N", 0.5, 0.5, 0.4383], ["N", 0.6667, 0.8333, 0.4383], ["N", 0.5, 0.0, 0.4383], ["N", 0.6667, 0.3333, 0.4383], ["N", 0.8333, 0.6667, 0.4383], ["N", 0.8333, 0.1667, 0.4383], ["Ga", 0.0, 0.5, 0.3946], ["Ga", 0.1667, 0.8333, 0.3946], ["Ga", 0.0, 0.0, 0.3946], ["Ga", 0.1667, 0.3333, 0.3946], ["Ga", 0.3333, 0.6667, 0.3946], ["Ga", 0.3333, 0.1667, 0.3946], ["Ga", 0.5, 0.5, 0.3946], ["Ga", 0.6667, 0.8333, 0.3946], ["Ga", 0.5, 0.0, 0.3946], ["Ga", 0.6667, 0.3333, 0.3946], ["Ga", 0.8333, 0.6667, 0.3946], ["Ga", 0.8333, 0.1667, 0.3946], ["N", 0.1667, 0.6667, 0.3803], ["N", 0.3333, 1.0, 0.3803], ["N", 0.1667, 0.1667, 0.3803], ["N", 0.3333, 0.5, 0.3803], ["N", 0.5, 0.8333, 0.3803], ["N", 0.5, 0.3333, 0.3803], ["N", 0.6667, 0.6667, 0.3803], ["N", 0.8333, 1.0, 0.3803], ["N", 0.6667, 0.1667, 0.3803], ["N", 0.8333, 0.5, 0.3803], ["N", 0.0, 0.8333, 0.3803], ["N", 1.0, 0.3333, 0.3803], ["H", 0.3333, 1.0, 0.3575], ["H", 0.1667, 0.1667, 0.3575], ["H", 0.3333, 0.5, 0.3575], ["H", 0.5, 0.8333, 0.3575], ["H", 0.6667, 0.6667, 0.3575], ["H", 0.6667, 0.1667, 0.3575], ["H", 0.8333, 0.5, 0.3575], ["H", 0.0, 0.8333, 0.3575], ["H", 1.0, 0.3333, 0.3575], ["Ga", 0.9953, 0.5025, 0.0005], ["Ga", 0.1656, 0.8332, 0.0016], ["Ga", 0.991, 0.9979, 0.9995], ["Ga", 0.1594, 0.333, 0.997], ["Ga", 0.3289, 0.6677, 0.9992], ["Ga", 0.3263, 0.165, 0.9994], ["Ga", 0.4945, 0.4966, 0.9999], ["Ga", 0.6583, 0.8312, 0.9992], ["Ga", 0.4987, 0.0046, 0.0019], ["Ga", 0.6678, 0.3351, 0.9981], ["Ga", 0.8235, 0.6645, 0.9987], ["Ga", 0.8271, 0.1653, 0.0018], ["N", 0.1638, 0.6664, 0.0149], ["N", 0.3307, 0.0029, 0.015], ["N", 0.1606, 0.1678, 0.0137], ["N", 0.3276, 0.4992, 0.0128], ["N", 0.4937, 0.8339, 0.0142], ["N", 0.4979, 0.3307, 0.0129], ["N", 0.6595, 0.6647, 0.0143], ["N", 0.8245, 0.9966, 0.0147], ["N", 0.6643, 0.1704, 0.0151], ["N", 0.8289, 0.5017, 0.0141], ["N", 0.9943, 0.8302, 0.0133], ["N", 0.9962, 0.3344, 0.0138], ["Ga", 0.1666, 0.6665, 0.0582], ["Ga", 0.3332, 0.001, 0.0583], ["Ga", 0.1659, 0.1673, 0.0573], ["Ga", 0.3321, 0.4996, 0.0571], ["Ga", 0.4993, 0.833, 0.0578], ["Ga", 0.5001, 0.3327, 0.0572], ["Ga", 0.666, 0.6665, 0.0577], ["Ga", 0.832, 0.999, 0.058], ["Ga", 0.6666, 0.1678, 0.0583], ["Ga", 0.8325, 0.5003, 0.0576], ["Ga", 0.9987, 0.8325, 0.0574], ["Ga", 0.0005, 0.3338, 0.0576], ["N", 0.0, 0.5, 0.0723], ["N", 0.1667, 0.8333, 0.0723], ["N", 0.0, 0.0, 0.0723], ["N", 0.1667, 0.3333, 0.0723], ["N", 0.3333, 0.6667, 0.0723], ["N", 0.3333, 0.1667, 0.0723], ["N", 0.5, 0.5, 0.0723], ["N", 0.6667, 0.8333, 0.0723], ["N", 0.5, 0.0, 0.0723], ["N", 0.6667, 0.3333, 0.0723], ["N", 0.8333, 0.6667, 0.0723], ["N", 0.8333, 0.1667, 0.0723], ["Ga", 0.0, 0.5, 0.116], ["Ga", 0.1667, 0.8333, 0.116], ["Ga", 0.0, 0.0, 0.116], ["Ga", 0.1667, 0.3333, 0.116], ["Ga", 0.3333, 0.6667, 0.116], ["Ga", 0.3333, 0.1667, 0.116], ["Ga", 0.5, 0.5, 0.116], ["Ga", 0.6667, 0.8333, 0.116], ["Ga", 0.5, 0.0, 0.116], ["Ga", 0.6667, 0.3333, 0.116], ["Ga", 0.8333, 0.6667, 0.116], ["Ga", 0.8333, 0.1667, 0.116], ["N", 0.1667, 0.6667, 0.1303], ["N", 0.3333, 1.0, 0.1303], ["N", 0.1667, 0.1667, 0.1303], ["N", 0.3333, 0.5, 0.1303], ["N", 0.5, 0.8333, 0.1303], ["N", 0.5, 0.3333, 0.1303], ["N", 0.6667, 0.6667, 0.1303], ["N", 0.8333, 1.0, 0.1303], ["N", 0.6667, 0.1667, 0.1303], ["N", 0.8333, 0.5, 0.1303], ["N", 0.0, 0.8333, 0.1303], ["N", 1.0, 0.3333, 0.1303], ["Ga", 0.1667, 0.6667, 0.174], ["Ga", 0.3333, 1.0, 0.174], ["Ga", 0.1667, 0.1667, 0.174], ["Ga", 0.3333, 0.5, 0.174], ["Ga", 0.5, 0.8333, 0.174], ["Ga", 0.5, 0.3333, 0.174], ["Ga", 0.6667, 0.6667, 0.174], ["Ga", 0.8333, 1.0, 0.174], ["Ga", 0.6667, 0.1667, 0.174], ["Ga", 0.8333, 0.5, 0.174], ["Ga", 0.0, 0.8333, 0.174], ["Ga", 1.0, 0.3333, 0.174], ["N", 0.0, 0.5, 0.1883], ["N", 0.1667, 0.8333, 0.1883], ["N", 0.0, 0.0, 0.1883], ["N", 0.1667, 0.3333, 0.1883], ["N", 0.3333, 0.6667, 0.1883], ["N", 0.3333, 0.1667, 0.1883], ["N", 0.5, 0.5, 0.1883], ["N", 0.6667, 0.8333, 0.1883], ["N", 0.5, 0.0, 0.1883], ["N", 0.6667, 0.3333, 0.1883], ["N", 0.8333, 0.6667, 0.1883], ["N", 0.8333, 0.1667, 0.1883], ["Ga", 0.0, 0.5, 0.232], ["Ga", 0.1667, 0.8333, 0.232], ["Ga", 0.0, 0.0, 0.232], ["Ga", 0.1667, 0.3333, 0.232], ["Ga", 0.3333, 0.6667, 0.232], ["Ga", 0.3333, 0.1667, 0.232], ["Ga", 0.5, 0.5, 0.232], ["Ga", 0.6667, 0.8333, 0.232], ["Ga", 0.5, 0.0, 0.232], ["Ga", 0.6667, 0.3333, 0.232], ["Ga", 0.8333, 0.6667, 0.232], ["Ga", 0.8333, 0.1667, 0.232], ["N", 0.1667, 0.6667, 0.2463], ["N", 0.3333, 1.0, 0.2463], ["N", 0.1667, 0.1667, 0.2463], ["N", 0.3333, 0.5, 0.2463], ["N", 0.5, 0.8333, 0.2463], ["N", 0.5, 0.3333, 0.2463], ["N", 0.6667, 0.6667, 0.2463], ["N", 0.8333, 1.0, 0.2463], ["N", 0.6667, 0.1667, 0.2463], ["N", 0.8333, 0.5, 0.2463], ["N", 0.0, 0.8333, 0.2463], ["N", 1.0, 0.3333, 0.2463], ["H", 0.3333, 1.0, 0.2691], ["H", 0.1667, 0.1667, 0.2691], ["H", 0.3333, 0.5, 0.2691], ["H", 0.5, 0.8333, 0.2691], ["H", 0.6667, 0.6667, 0.2691], ["H", 0.6667, 0.1667, 0.2691], ["H", 0.8333, 0.5, 0.2691], ["H", 0.0, 0.8333, 0.2691], ["H", 1.0, 0.3333, 0.2691], ["N", 0.338, 0.6311, 0.6677], ["Zr", 0.6667, 0.5003, 0.6984], ["O", 0.2659, 0.6879, 0.9004], ["O", 0.1967, 0.8583, 0.9607], ["O", 0.4284, 0.9508, 0.814], ["O", 0.5552, 0.1718, 0.851], ["O", 0.7052, 0.5742, 0.8992], ["O", 0.0623, 0.6619, 0.7161], ["N", 0.7953, 0.4447, 0.7281], ["O", 0.7065, 0.1642, 0.7194], ["O", 0.149, 0.1813, 0.7281], ["N", 0.5248, 0.0027, 0.9016], ["O", 0.2615, 0.9341, 0.9077], ["Zr", 0.1698, 0.203, 0.865], ["O", 0.2916, 0.1611, 0.8331], ["Zr", 0.1051, 0.7211, 0.8814], ["O", 0.7753, 0.7909, 0.8336], ["O", 0.1708, 0.818, 0.6675], ["Zr", 0.6156, 0.2663, 0.7479], ["O", 0.8845, 0.9736, 0.7194], ["O", 0.4773, 0.4749, 0.9582], ["Zr", 0.3793, 0.0715, 0.8743], ["O", 0.9981, 0.5226, 0.9593], ["O", 0.5118, 0.0201, 0.9604], ["Zr", 0.3233, 0.0085, 0.695], ["Zr", 0.8493, 0.7743, 0.8755], ["Zr", 0.0563, 0.9852, 0.7527], ["O", 0.3577, 0.8381, 0.7172], ["O", 0.0261, 0.4931, 0.6705], ["N", 0.9829, 0.7708, 0.9088], ["O", 0.1223, 0.928, 0.7141], ["Zr", 0.5214, 0.8263, 0.8115], ["Al", 0.6767, 0.344, 0.862], ["O", 0.5922, 0.4328, 0.8474], ["Al", 0.7716, 0.8127, 0.6974], ["O", 0.7217, 0.8273, 0.8997], ["O", 0.5447, 0.2634, 0.7915], ["Zr", 0.441, 0.356, 0.8101], ["O", 1.0, 0.0029, 0.6647], ["Zr", 0.2312, 0.6358, 0.7018], ["N", 0.8343, 0.1562, 0.9003], ["Zr", 0.9062, 0.0197, 0.8201], ["O", 0.1221, 0.1274, 0.9096], ["Zr", 0.1418, 0.5144, 0.9313], ["O", 0.994, 0.9938, 0.8596], ["O", 0.4871, 0.004, 0.6659], ["Zr", 0.7975, 0.7219, 0.793], ["Zr", 0.6529, 0.947, 0.877], ["N", 0.1454, 0.3355, 0.9528], ["Zr", 0.8634, 0.3471, 0.695], ["O", 0.1548, 0.386, 0.8898], ["Zr", 0.3112, 0.588, 0.8604], ["O", 0.704, 0.365, 0.6701], ["O", 0.6184, 0.7928, 0.9594], ["Zr", 0.2322, 0.9361, 0.8062], ["O", 0.9304, 0.6646, 0.8533], ["O", 0.6857, 0.8563, 0.6685], ["O", 0.4553, 0.1231, 0.726], ["O", 0.9851, 0.1335, 0.7758], ["Al", 0.3408, 0.4722, 0.6813], ["O", 0.3067, 0.6753, 0.9573], ["O", 0.9752, 0.2778, 0.7232], ["O", 0.3277, 0.143, 0.667], ["Zr", 0.4797, 0.5594, 0.7495], ["Zr", 0.3686, 0.8662, 0.9338], ["N", 0.4966, 0.7697, 0.8573], ["Al", 0.936, 0.5368, 0.8302], ["O", 0.7787, 0.2407, 0.7755], ["O", 0.3022, 0.162, 0.9577], ["O", 0.1868, 0.3218, 0.6666], ["O", 0.5371, 0.4041, 0.7336], ["O", 0.2166, 0.8986, 0.8526], ["Zr", 0.6779, 0.1671, 0.9296], ["N", 0.8191, 0.3526, 0.8397], ["O", 0.4986, 0.4793, 0.6691], ["Zr", 0.144, 0.3349, 0.7523], ["O", 0.7032, 0.33, 0.9005], ["Zr", 0.9682, 0.1468, 0.935], ["O", 0.7563, 0.8891, 0.7821], ["O", 0.6342, 0.9082, 0.7244], ["N", 0.8436, 0.6994, 0.6781], ["O", 0.3214, 0.3851, 0.7783], ["Zr", 0.6501, 0.0115, 0.6861], ["Al", 0.0275, 0.7721, 0.6924], ["Zr", 0.0272, 0.1532, 0.6906], ["O", 0.0076, 0.9123, 0.7999], ["N", 0.3797, 0.2546, 0.8915], ["Al", 0.4827, 0.8669, 0.7449], ["O", 0.8169, 0.1571, 0.9604], ["Al", 0.4862, 0.4395, 0.8765], ["O", 0.7786, 0.6348, 0.9577], ["Zr", 0.9622, 0.5902, 0.7553], ["O", 0.9158, 0.7531, 0.7532], ["N", 0.7145, 0.0205, 0.8318], ["Zr", 0.6515, 0.1539, 0.8119], ["Zr", 0.1061, 0.9467, 0.935], ["O", 0.5896, 0.5632, 0.7892], ["O", 0.1662, 0.7501, 0.7853], ["O", 0.241, 0.0476, 0.7713], ["Zr", 0.6219, 0.6555, 0.9327], ["O", 0.7, 0.3387, 0.9568], ["N", 0.8434, 0.1674, 0.6694], ["Zr", 0.9495, 0.3307, 0.8718], ["O", 0.3558, 0.4249, 0.8478], ["O", 0.4449, 0.5317, 0.9036], ["Al", 0.247, 0.6447, 0.7832], ["O", 0.318, 0.6338, 0.8172], ["Zr", 0.8303, 0.5148, 0.9275], ["Zr", 0.3205, 0.3169, 0.9321], ["O", 0.5867, 0.9995, 0.7722], ["N", 0.9861, 0.5035, 0.9024], ["O", 0.0271, 0.2287, 0.8406], ["N", 0.9721, 0.9895, 0.9578], ["N", 0.2959, 0.4889, 0.721], ["O", 0.8736, 0.5756, 0.797], ["N", 0.4252, 0.7108, 0.767], ["Zr", 0.7886, 0.0729, 0.753], ["O", 0.0978, 0.5645, 0.8478], ["O", 0.1041, 0.5044, 0.7644], ["O", 0.6446, 0.6662, 0.7193]]}, "definitions": "The barrier for holes is the channel's valence edge less the insulator's, and that for electrons is the insulator's conduction edge less the channel's. By our own rule, the glass's valence edge passes over one filled level for every 20 anions, which in oxides usually puts it 0.2 to 0.7 eV under the highest, and with nitrogen can put it further. Its conduction edge passes over up to as many empty levels that are spread over fewer than ten atoms.", "run_times": ["r²SCAN and HSE06 on the channel's crystal (4 atoms): 11 s on 16 vCPUs (Intel Xeon).", "melt, quench and vibrations of the glass with PET-MAD, 6 runs (109 atoms): 1,829 to 2,073 s each on 4 vCPUs (AMD EPYC).", "r²SCAN relaxation of the glass in the DFT code, 6 runs (109 atoms): 206 to 485 s each on 16 vCPUs (AMD EPYC, Intel Xeon).", "levels of the glass in the DFT code, once with HSE06 and twice with dielectric-dependent PBE0, 6 runs (109 atoms): 236 to 750 s each on 16 vCPUs (AMD EPYC, Intel Xeon).", "melt and quench of the insulator on the channel with PET-MAD, 10 runs (288 atoms): 1,097 to 1,921 s each on 16 vCPUs (AMD EPYC, Intel Xeon).", "r²SCAN relaxation of the stack in the DFT code, 10 runs (378 atoms): 381 to 958 s each on 16 vCPUs (AMD EPYC, Intel Xeon)."]}